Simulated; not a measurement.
{"formula": "Sr2Ir4AlSi3", "space_group": "P-4m2", "property": "plasma frequency and Fermi velocity", "method": {"name": "r²SCAN", "program": "The DFT code and BoltzTraP2 26.3.1", "known_error": "In our tests on 28 metals, its plasma frequencies missed the measured ones by 13% in the median and were mostly too high, most of all in the magnets Fe and FeSn, at 1.7 and 2.6 times the measured."}, "notes": ["BoltzTraP2 interpolated the bands from 126 irreducible k-points. The sums over the Fermi surface are at 300 K, without spin–orbit coupling. The plasma frequency is Drude's, unscreened. All electrons are taken to have one mean free path λ, which isn't calculated. Correlations that make electrons heavier are left out."], "structure": {"cell": {"a": 4.166, "c": 10.254}, "sites": [["Sr", "2g", 0, 0.5, 0.2486], ["Ir", "1a", 0, 0, 0], ["Ir", "1b", 0.5, 0.5, 0], ["Ir", "2g", 0, 0.5, 0.6318], ["Al", "1c", 0.5, 0.5, 0.5], ["Si", "1d", 0, 0, 0.5], ["Si", "2g", 0, 0.5, 0.8791]], "relaxed_in": "r²SCAN", "starting_structure": "a calculated one from the Alexandria database"}, "values": {"plasma_frequency_eV": 4.06, "rms_fermi_velocity_1e5_m_per_s": 5.49, "resistivity_times_mean_free_path_1e-16_ohm_m2": 16.7, "lowest_plasma_frequency_eV": 3.15, "highest_plasma_frequency_eV": 4.44, "resistivity_times_mean_free_path_along_best_axis_1e-16_ohm_m2": 13.9, "resistivity_times_mean_free_path_along_worst_axis_1e-16_ohm_m2": 28.6}, "ground_state": {"method": "r²SCAN", "program": "dft", "energy_above_hull_meV_per_atom": 41, "magnetic_order": "none"}, "notes_on_the_results": {"notes": ["The plasma frequency is 4.44 eV in the ab plane and 3.15 along c, with a root mean square of 4.06. On their own k-mesh, these sums have 0.37 states per eV and atom at the Fermi level.", "The resistivity times λ is 13.9 × 10⁻¹⁶ Ω m² in the ab plane and 28.6 along c, with a harmonic mean of 16.7."]}, "run_times": {"this_property": ["r²SCAN single point with band energies (10 atoms, 256 k-points, bands at 50 k-points): 22 s on 4 vCPUs (AMD EPYC).", "r²SCAN single point with band energies, 2 runs (10 atoms, 256 k-points): 15 s (bands at 126 k-points) and 23 s (bands at 320 k-points) on 16 vCPUs (AMD EPYC).", "BoltzTraP2, band interpolation and Boltzmann transport, 2 runs (10 atoms, 9 bands): 4 s (50 irreducible k-points) and 5 s (126 irreducible k-points) on 4 vCPUs (Intel Xeon).", "Together these used 12 vCPU-minutes."]}}